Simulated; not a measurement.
{"formula": "Ga2O3", "space_group": "R-3c", "property": "surface energy and band edges", "of": {"face": "(0 1 -1 2)", "termination": "O, with Ga at 0.34 Å beneath it as cut"}, "method": {"name": "r²SCAN on a slab, with HSE06 for the band edges that are marked so", "program": "dft", "known_error": "In our tests on ten faces, ionisation energies were on average 0.4 eV off in HSE06 and 0.8 in r²SCAN, and up to 1.1 and 1.7 too low (MgO), and seven faces' affinities 0.3 and 0.4 eV off on average, and up to 0.9 and 1.2; the surface energy is untested."}, "notes": ["The band edges are the crystal's own, and leave out the face's states in the gap.", "The cut breaks 15.1 Ga–O (1.93 Å) bonds per nm², for the two new faces together.", "The slab is bare and stoichiometric. A learned potential (PET-OMat) chose its cut and starting positions, from which r²SCAN relaxed it, with its middle held. A reconstruction may have been missed.", "The remaining notes are on the crystal's structure and ground state.", "The measured crystal that matches it was made under high pressure, and may be only metastable at normal pressure.", "A real form can lie above another if it is made at high pressure or temperature. DFT can also misrank two forms, as r²SCAN puts rutile above anatase, and hcp Co above bcc.", "The gap in r²SCAN is typically 20 to 30% too narrow, by our tests."], "caution": "The crystal's structure or ground state is in some doubt; see the notes after the results.", "values": {"surface_energy_J_per_m2": 1.53, "ionisation_energy_eV": 7.26, "electron_affinity_eV": 3.7, "ionisation_energy_hse06_eV": 7.93, "electron_affinity_hse06_eV": 3.31, "gap_at_face_eV": 3.05, "filled_surface_states_above_valence_top_eV": 0.31, "empty_surface_states_below_conduction_bottom_eV": 0.19, "tensile_surface_stress_averaged_over_directions_N_per_m": 0.8, "outer_atoms_move_out_from_slab_middle_A": {"O": -0.03}}, "measured": ["Measured on Ga2O3 (C2/m): electron affinity 4 eV (approximate).", "Measured on Ga2O3 (C2/m): electron affinity 4 eV.", "Measured on Ga2O3 (β): electron affinity 4 eV (bulk)."], "structure": {"cell": {"a": 4.984, "c": 13.443}, "sites": [["Ga", "12c", 0, 0, 0.1446], ["O", "18e", 0.3036, 0, 0.25]], "relaxed_in": "r²SCAN", "starting_structure": "a measured one from the Crystallography Open Database", "slab": {"atoms": 50, "thickness_A": 18.2, "surface_cell": {"a": 4.98, "b": 5.33, "gamma": 90.0}}}, "ground_state": {"method": "r²SCAN", "program": "dft", "energy_above_hull_meV_per_atom": 18, "magnetic_order": "none"}, "notes_on_the_results": {"notes": ["The remaining notes are on the crystal's structure and ground state.", "The crystal lies 18 meV per atom above another structure of this formula, a measured one (COD 2004987) in space group C2/m."]}, "run_times": {"this_property": ["The learned potential PET-OMat, first guess at the structure, which DFT may not use (10 atoms): 6 s on 4 vCPUs (AMD EPYC).", "The learned potential PET-OMat, screening and relaxations of candidate slabs, 3 runs (at most 128 atoms): from 45 s (1 face) to 7.6 min (13 faces) on 16 vCPUs, summing to 9.6 min.", "r²SCAN relaxation in a fixed cell, 6 runs (16 k-points, cell with vacuum): from 20 s (30 atoms, 4 steps) to 1.9 min (50 atoms, 8 steps) on 16 vCPUs, summing to 5.5 min.", "r²SCAN single point, 8 runs: from 5 s (10 atoms, 120 k-points) to 50 s (30 atoms, 20 k-points, cell with vacuum) on 4 vCPUs, summing to 2.1 min.", "r²SCAN single point, 4 runs (cell with vacuum): from 10 s (30 atoms, 20 k-points) to 20 s (50 atoms, 20 k-points) on 16 vCPUs (AMD EPYC), summing to 60 s.", "r²SCAN single point with band energies, 3 runs (50 atoms, cell with vacuum): from 19 s (25 k-points, bands at 14 k-points) to 56 s (20 k-points, bands at 38 k-points) on 16 vCPUs (AMD EPYC), summing to 1.7 min.", "r²SCAN single point with band energies, 2 runs (10 atoms, bands at 1 k-point): 2 s (108 k-points) and 3 s (4×4×4 k-mesh) on 4 vCPUs.", "HSE06 single point with band energies (10 atoms, 4×4×4 k-mesh, bands at 1 k-point): 8 s on 16 vCPUs (AMD EPYC).", "HSE06 single point, 3 runs (30 atoms, 9 k-points, cell with vacuum): 31 s to 2.3 min each on 16 vCPUs (AMD EPYC), summing to 4.5 min.", "Together these used 6.1 vCPU-hours.", "These runs were for 3 cuts of its faces together."]}}